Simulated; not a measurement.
{"formula": "La4O3N", "space_group": "Pm-3m", "property": "Bader charges", "method": {"name": "r²SCAN, with Bader's analysis of the density", "program": "our DFT code", "known_error": "In our tests on over 100 crystals, our DFT code's and VASP's mean charges of an element differed by 0.01 e in the median, and by about 0.3 e at most, in perchlorates, where our DFT code's match a calculation with all the electrons."}, "notes": ["Sites are numbered by element in the order of the structure's list, and are given only where an element's atoms differ by 0.05 e or more.", "A Bader charge is not an oxidation state: in a salt it's usually smaller, and in an alloy it also counts how the atoms share the space.", "Our own script averages the atoms' charges, and gives any maximum of the density on a bond between two like atoms of a non-metal or metalloid to those atoms.", "Electrons between the atoms, as in an electride, count as an atom's unless the density has a maximum there."], "caution": "The crystal's structure or ground state is in some doubt; see the notes after the results.", "structure": {"cell": {"a": 5.184}, "sites": [["La", "1a", 0, 0, 0], ["La", "3c", 0, 0.5, 0.5], ["O", "3d", 0.5, 0, 0], ["N", "1b", 0.5, 0.5, 0.5]], "relaxed_in": "r²SCAN", "starting_structure": "a calculated one from the Open Quantum Materials Database"}, "values": {"mean_charges_e": {"La": 1.58, "O": -1.48, "N": -1.88}, "charges_of_unlike_sites_e": {"La1": 1.53, "La2": 1.6}, "mean_basin_volumes_Å3": {"La": 20.7, "O": 13.5, "N": 15.9}}, "ground_state": {"method": "r²SCAN", "program": "our DFT code", "energy_above_hull_meV_per_atom": 16, "magnetic_order": "none"}, "notes_on_the_results": {"notes": ["The remaining notes are on the crystal's structure and ground state.", "Another structure of this formula, one built by analogy with a form of La₄CO₃, in space group Cmmm, lies 13 meV per atom below the crystal."]}, "run_times": {"this_property": ["Our DFT code, r²SCAN single point with Bader charges (8 atoms, 686 k-points): 10 s on 4 vCPUs (AMD EPYC)."]}}